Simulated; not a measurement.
{"formula": "Nb2MnCo3", "space_group": "R-3m", "property": "altermagnetism and spin splitting", "method": {"name": "r²SCAN", "program": "dft", "known_error": "Its classing of a given order agreed with a second analysis for all 137 antiferromagnets in our tests, so it is as sure as the calculated order and structure."}, "notes": ["The remaining notes are on the crystal's structure and ground state.", "r²SCAN puts the magnetic metals Cr, Fe and Co too low in energy beside many of their compounds, so one that has been made can seem unstable, most of all where that element is among its competing phases.", "r²SCAN can give a metal moments that are too large, or that the real one lacks, and can choose the wrong order."], "caution": "The crystal's structure or ground state is in some doubt; see the notes after the results.", "structure": {"cell": {"a": 4.859, "c": 11.618}, "sites": [["Nb", "6c", 0, 0, 0.3738], ["Mn", "3a", 0, 0, 0], ["Co", "9d", 0.5, 0, 0.5]], "relaxed_in": "r²SCAN", "starting_structure": "a calculated one from the Alexandria database"}, "values": {"is_altermagnet": false, "largest_spin_moment_within_a_sphere_μB": 2.71}, "ground_state": {"method": "r²SCAN", "program": "dft", "energy_above_hull_meV_per_atom": 122, "magnetic_order": "antiferromagnetic", "kind_of_order_is_decided_in_this_method": false}, "notes_on_the_results": {"notes": ["In the calculated order, spins are opposed in 1/6 of the Co–Mn pairs at 2.39 Å and in 1/3 of the Co–Co pairs at 2.43 Å. The real crystal's pattern can be another.", "It isn't an altermagnet, since a translation takes one spin's atoms to the other's, which makes the two spins' bands the same at every k-point. None of the orders that were searched is one.", "The remaining notes are on the crystal's structure and ground state.", "The magnetic order is undecided, since the lowest states are too close to rank with confidence.", "In its magnetic order, a distortion strains the crystal by up to 1.7% and shifts atoms by up to 0.05 Å, which is averaged out in the structure that is given."]}}